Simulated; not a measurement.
{"formula": "HfTiPt2", "space_group": "Amm2", "property": "relaxed structure and formation energy", "method": {"name": "r²SCAN", "program": "dft", "known_error": "On alloys and other crystals with few anions or none in our tests, it missed measured formation enthalpies by 0.05 eV per atom and volumes by 1.5% on average. Its competing phases and elements may have used any of our builds. Put on one zero, their energies agreed within 0.13 meV per atom in nine of ten, but about one magnetic run in fifty ended in another state."}, "notes": ["A learned potential took the relaxation's first steps, and DFT finished it. No distortion of lower symmetry was looked for, except any that an order of spins or orbitals brings, so the crystal may be unstable against one.", "The values with spin–orbit coupling rest on a further run, with no atom moved. All the others leave it out.", "The hull is built from a list of measured and predicted phases of these elements, in the same method. Most of those were relaxed by a learned potential and then loosely by DFT, which in a few left the potential's cell as it was.", "In our tests the cohesive energies of 22 transition metals missed by 0.4 eV per atom on average, and a compound carries its elements' errors in proportion.", "The states at the Fermi level are averaged over about 0.1 eV.", "A label such as Pt1 counts that element's sites, in the structure's order.", "The formation energy is relative to hcp Hf, ω-Ti (lower in r²SCAN than its usual form) and fcc Pt.", "Our list of phases has no other structure of this formula, so none was compared."], "structure": {"cell": {"a": 4.234, "b": 3.267, "c": 10.133}, "sites": [["Hf", "2a", 0, 0, 0], ["Ti", "2b", 0.5, 0, 0.2866], ["Pt", "2a", 0, 0, 0.7372], ["Pt", "2b", 0.5, 0, 0.5522]], "relaxed_in": "r²SCAN", "before_relaxation": {"source": "a calculated one from the Open Quantum Materials Database", "space_group": "Amm2", "cell": {"a": 4.242, "b": 3.272, "c": 10.138}, "sites": [["Hf", "2a", 0, 0, 0], ["Ti", "2b", 0.5, 0, 0.2877], ["Pt", "2a", 0, 0, 0.7375], ["Pt", "2b", 0.5, 0, 0.552]]}}, "values": {"formation_energy_eV_per_atom": -1.079, "energy_above_hull_meV_per_atom": 34, "cohesive_energy_eV_per_atom": 6.68, "band_gap_eV": 0.0, "states_at_fermi_level_per_eV_per_atom": 0.41, "unenhanced_sommerfeld_coefficient_mJ_per_K2_per_mol_of_atoms": 0.98, "density_g_per_cm3": 14.61, "volume_Å3_per_atom": 17.52, "magnetic_order": "none", "formation_energy_with_spin_orbit_eV_per_atom": -1.074, "band_gap_with_spin_orbit_eV": 0.0, "states_at_fermi_level_with_spin_orbit_per_eV_per_atom": 0.43, "dimensions_of_bonding": 3, "is_polar": true, "nearest_neighbours_Å": {"Hf–Pt": 2.66, "Ti–Pt": 2.69}, "neighbours": {"Hf": "7 Pt (1 at 2.66, 4 at 2.73 and 2 at 2.91 Å), 2 Hf at 3.27 Å and 4 Ti at 3.44 Å", "Ti": "7 Pt (1 at 2.69, 4 at 2.72 and 2 at 2.88 Å), 2 Ti at 3.27 Å and 4 Hf at 3.44 Å", "Pt1": "3 Hf (1 at 2.66 and 2 at 2.91 Å), 4 Ti at 2.72 Å and 2 Pt at 2.83 Å", "Pt2": "3 Ti (1 at 2.69 and 2 at 2.88 Å), 4 Hf at 2.73 Å and 2 Pt at 2.83 Å"}, "lowest_mixture_of_other_formulas": [{"formula": "HfPt", "space_group": "Cmcm", "share_of_atoms": 0.5, "formation_energy_eV_per_atom": -1.221, "structure_is_from": "the Materials Project"}, {"formula": "TiPt", "space_group": "P2_1/m", "share_of_atoms": 0.5, "formation_energy_eV_per_atom": -1.005, "structure_is_by_analogy": true}], "energy_above_that_mixture_meV_per_atom": 34}, "notes_on_the_results": {"notes": ["No lower state came from starting with parallel or opposed spins."]}, "run_times": {"relaxation_and_ground_state": ["The learned potential PET-MAD, first guess at the structure, which DFT may not use (4 atoms): 11 s on 4 vCPUs (AMD EPYC).", "r²SCAN single point, 10 runs: from 7 s (4 atoms, 540 k-points, light settings) to 41 s (8 atoms, 240 k-points, spin-polarised, light settings) on 4 vCPUs (AMD EPYC), summing to 2.9 min.", "r²SCAN single point (8 atoms, 270 k-points, spin-polarised, light settings): 13 s on 16 vCPUs (AMD EPYC).", "r²SCAN relaxation (4 atoms, 540 k-points, 5 steps): 19 s on 4 vCPUs (AMD EPYC).", "r²SCAN relaxation (4 atoms, 2,940 k-points, 5 steps): 28 s on 16 vCPUs (AMD EPYC).", "r²SCAN single point with band energies (4 atoms, 648 k-points, bands at 490 k-points): 21 s on 4 vCPUs (AMD EPYC).", "r²SCAN single point with density of states (4 atoms, 1,944 k-points): 23 s on 4 vCPUs (AMD EPYC).", "r²SCAN+SOC single point with density of states (4 atoms, 1,944 k-points): 31 s on 16 vCPUs (AMD EPYC).", "Together these used 36 vCPU-minutes."]}}